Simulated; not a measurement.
{"formula": "Hf4VIn3", "space_group": "P4/mmm", "property": "orbital make-up of the electronic states", "method": {"name": "r²SCAN, with Löwdin's projections of the states", "program": "our DFT code", "known_error": "In our tests on 61 crystals, our DFT code and VASP agreed within 0.05 eV on a centre and 1 point on a share nine times in ten, but another choice of orbitals often changes a share by 10 to 60% of itself, and typically moves a centre by 0.1 eV, or by 0.3 for an early metal's d and 0.7 for a metal's p."}, "notes": ["Our DFT code projects the states on free atoms' orbitals, made orthogonal by Löwdin's method, and our own script averages over energy, so counts and shares are approximate.", "A shell's centre is the mean energy of the middle 80% of its filled states, over all its element's atoms, and its marks are the means around their 10% and 90% points. Its count includes its share of the bonds, so a formally empty shell has one too.", "Energies are from the Fermi level, and states are counted down to −17 eV. A shell may have gaps between its marks, so its centre is a mean and needn't be a level. Weight in a distant band can pull a mark far out, and the centre too.", "Densities of states are of both spins, and are converged to about 5%, except beside narrow peaks and in dips. Those at the Fermi level are averaged over about 0.1 eV, so beside a steep edge they take in its tail.", "The rest of the states lies in shells that aren't named, such as most elements' outer s, or in no orbital, as between the atoms. Most metals' empty p shells aren't projected on, so their neighbours' counts and shares take in part of that weight.", "These states are calculated without spin–orbit coupling, which would split Hf 5d and In 5p.", "The remaining notes are on the crystal's structure and ground state.", "r²SCAN can give a metal moments that are too large, or that the real one lacks, and can choose the wrong order."], "caution": "The crystal's structure or ground state is in some doubt; see the notes after the results.", "values": {"filled_shells": {"Hf 5d": {"electrons_per_atom": 3.1, "centre_eV": -1.85, "lower_mark_eV": -4.7, "upper_mark_eV": -0.3}, "V 3d": {"electrons_per_atom": 3.8, "centre_eV": -1.73, "lower_mark_eV": -2.9, "upper_mark_eV": -0.4}, "In 5s": {"electrons_per_atom": 1.0, "centre_eV": -6.34, "lower_mark_eV": -8.8, "upper_mark_eV": -3.0}, "In 5p": {"electrons_per_atom": 2.3, "centre_eV": -3.12, "lower_mark_eV": -7.0, "upper_mark_eV": -0.8}}, "states_at_the_fermi_level_per_eV_per_atom": 0.75, "mean_states_per_eV_per_atom_in_ranges_from_the_fermi_level": {"−1.5 to 0 eV": 0.72, "−0.3 to 0 eV": 0.65, "0 to 0.3 eV": 0.66, "0 to 1.5 eV": 0.74}, "shares_at_the_fermi_level_percent": {"Hf 5d": 63, "V 3d": 20, "In 5p": 10, "In 5s": 2, "the rest": 6}, "states_at_the_fermi_level_per_eV_per_atom_of_its_element": {"Hf 5d": 0.95, "V 3d": 1.2, "In 5s": 0.031, "In 5p": 0.2}}, "structure": {"cell": {"a": 3.141, "c": 16.873}, "sites": [["Hf", "2g", 0, 0, 0.1062], ["Hf", "2g", 0, 0, 0.3695], ["V", "1c", 0.5, 0.5, 0], ["In", "1d", 0.5, 0.5, 0.5], ["In", "2h", 0.5, 0.5, 0.2415]], "relaxed_in": "r²SCAN", "starting_structure": "a calculated one from the Alexandria database"}, "ground_state": {"method": "r²SCAN", "program": "our DFT code", "energy_above_hull_meV_per_atom": 39, "magnetic_order": "antiferromagnetic"}, "notes_on_the_results": {"notes": ["Within 1.5 eV of the Fermi level the density of states, per eV and atom and averaged over about 0.1 eV, is highest (0.91) at −0.75 eV. Within 1.5 eV of the Fermi level it is lowest (0.50) at −1.15 eV.", "The remaining notes are on the crystal's structure and ground state.", "Against the structure on which the magnetic orders were first compared, the lowest one's relaxation strains the crystal by up to 3.5% and shifts atoms by up to 0.07 Å."]}, "run_times": {"this_property": ["Our DFT code, r²SCAN single point with density of states (16 atoms, 192 k-points, 900-point k-mesh for the density of states, spin-polarised): 50 s on 16 vCPUs (AMD EPYC)."]}}